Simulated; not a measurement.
{"formula": "Ca2AgAu3Ge4", "space_group": "P-4m2", "property": "relaxed structure and formation energy", "method": {"name": "r²SCAN", "program": "our DFT code", "known_error": "On alloys and other crystals with few anions or none in our tests, it missed measured formation enthalpies by 0.05 eV per atom and volumes by 1.5% on average. Its competing phases and elements may have used any of our builds. Put on one zero, their energies agreed within 0.13 meV per atom in nine of ten, but about one magnetic run in fifty ended in another state."}, "notes": ["A learned potential took the relaxation's first steps, and DFT finished it. No distortion of lower symmetry was looked for, except any that an order of spins or orbitals brings, so the crystal may be unstable against one.", "The values with spin–orbit coupling rest on a further run, with no atom moved. All the others leave it out. In our tests on six compounds, our DFT code and VASP differed by 0.01 eV per atom on average in the coupling's effect on the formation energy.", "The hull is built from a list of measured and predicted phases of these elements, in the same method. Most of those were relaxed by a learned potential and then loosely by DFT, which in a few left the potential's cell as it was.", "In our tests the cohesive energies of 22 transition metals missed by 0.4 eV per atom on average, and a compound carries its elements' errors in proportion.", "The states at the Fermi level are averaged over about 0.1 eV.", "A label such as Au1 counts that element's sites, in the structure's order.", "The formation energy is relative to fcc Ca, fcc Ag, fcc Au and diamond Ge.", "Our list of phases has no other structure of this formula, so none was compared."], "structure": {"cell": {"a": 4.338, "c": 10.92}, "sites": [["Ca", "2g", 0, 0.5, 0.2418], ["Ag", "1a", 0, 0, 0], ["Au", "1b", 0.5, 0.5, 0], ["Au", "2g", 0, 0.5, 0.6364], ["Ge", "1c", 0.5, 0.5, 0.5], ["Ge", "1d", 0, 0, 0.5], ["Ge", "2g", 0, 0.5, 0.8635]], "relaxed_in": "r²SCAN", "before_relaxation": {"source": "a calculated one from the Alexandria database", "space_group": "P-4m2", "cell": {"a": 4.387, "c": 11.046}, "sites": [["Ca", "2g", 0, 0.5, 0.2408], ["Ag", "1a", 0, 0, 0], ["Au", "1b", 0.5, 0.5, 0], ["Au", "2g", 0, 0.5, 0.6367], ["Ge", "1c", 0.5, 0.5, 0.5], ["Ge", "1d", 0, 0, 0.5], ["Ge", "2g", 0, 0.5, 0.8634]]}}, "values": {"formation_energy_eV_per_atom": -0.414, "energy_above_hull_meV_per_atom": 75, "cohesive_energy_eV_per_atom": 3.7, "band_gap_eV": 0.0, "states_at_fermi_level_per_eV_per_atom": 0.33, "unenhanced_sommerfeld_coefficient_mJ_per_K2_per_mol_of_atoms": 0.78, "density_g_per_cm3": 8.64, "volume_Å3_per_atom": 20.55, "magnetic_order": "none", "formation_energy_with_spin_orbit_eV_per_atom": -0.431, "band_gap_with_spin_orbit_eV": 0.0, "states_at_fermi_level_with_spin_orbit_per_eV_per_atom": 0.34, "dimensions_of_bonding": 3, "is_polar": false, "nearest_neighbours_Å": {"Au–Ge": 2.48, "Ag–Ge": 2.63, "Ca–Ge": 3.28}, "neighbours": {"Ca": "8 Ge (4 at 3.28 and 4 at 3.56 Å), 6 Au (4 at 3.34 and 2 at 3.42 Å) and 2 Ag at 3.42 Å [1 more Ge at 4.13 Å]", "Ag": "4 Ge at 2.63 Å, 4 Au at 3.07 Å and 4 Ca at 3.42 Å", "Au1": "4 Ge at 2.63 Å, 4 Ag at 3.07 Å and 4 Ca at 3.42 Å", "Au2": "5 Ge (1 at 2.48 and 4 at 2.63 Å) and 4 Ca at 3.34 Å", "Ge1 and Ge2": "4 Au at 2.63 Å, 4 Ge at 3.07 Å and 4 Ca at 3.56 Å [distorted cuboctahedron]", "Ge3": "3 Au (1 at 2.48 and 2 at 2.63 Å), 2 Ag at 2.63 Å and 4 Ca at 3.28 Å"}, "lowest_mixture_of_other_formulas": [{"formula": "CaAuGe", "space_group": "Pnma", "share_of_atoms": 0.562, "formation_energy_eV_per_atom": -0.788, "structure_is_from": "the Materials Project"}, {"formula": "Ge", "share_of_atoms": 0.204}, {"formula": "Ag4Au3", "space_group": "Immm", "share_of_atoms": 0.175, "formation_energy_eV_per_atom": -0.074, "structure_is_from": "Alexandria"}, {"formula": "Ca3Au9Ge2", "space_group": "Pnnm", "share_of_atoms": 0.058, "formation_energy_eV_per_atom": -0.557, "structure_is_from": "the Materials Project"}], "energy_above_that_mixture_meV_per_atom": 75}, "notes_on_the_results": {"notes": ["No lower state came from starting with parallel spins."]}, "run_times": {"relaxation_and_ground_state": ["The learned potential PET-MAD, first guess at the structure, which DFT may not use (10 atoms): 18 s on 4 vCPUs (AMD EPYC).", "Our DFT code, r²SCAN single point, 5 runs (10 atoms): from 14 s (144 k-points, light settings) to 33 s (432 k-points) on 4 vCPUs (AMD EPYC), summing to 1.7 min.", "Our DFT code, r²SCAN relaxation, 2 runs (10 atoms): 13 s (196 k-points, 5 steps) and 26 s (432 k-points, 6 steps) on 16 vCPUs (AMD EPYC).", "Our DFT code, r²SCAN single point with band energies (10 atoms, 256 k-points, bands at 121 k-points): 16 s on 16 vCPUs (AMD EPYC).", "Our DFT code, r²SCAN single point with density of states (10 atoms, 147 k-points, 1,176-point k-mesh for the density of states): 18 s on 16 vCPUs (AMD EPYC).", "Our DFT code, r²SCAN+SOC single point with density of states (10 atoms, 147 k-points, 1,176-point k-mesh for the density of states): 49 s on 16 vCPUs (AMD EPYC).", "Together these used 41 vCPU-minutes."]}}